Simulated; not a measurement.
{"formula": "Yb4Ni2C5", "space_group": "Pmm2", "property": "orbital make-up of the electronic states", "method": {"name": "r²SCAN, with Löwdin's projections of the states", "program": "our DFT code", "known_error": "In our tests on 61 crystals, our DFT code and VASP agreed within 0.05 eV on a centre and 1 point on a share nine times in ten, but another choice of orbitals often changes a share by 10 to 60% of itself, and typically moves a centre by 0.1 eV, or by 0.3 for an early metal's d and 0.7 for a metal's p."}, "notes": ["Our DFT code projects the states on free atoms' orbitals, made orthogonal by Löwdin's method, and our own script averages over energy, so counts and shares are approximate.", "A shell's centre is the mean energy of the middle 80% of its filled states, over all its element's atoms, and its marks are the means around their 10% and 90% points. Its count includes its share of the bonds, so a formally empty shell has one too.", "Energies are from the Fermi level, and states are counted down to −12 eV, or −17 for Yb 5d and C 2p. A shell may have gaps between its marks, so its centre is a mean and needn't be a level. Weight in a distant band can pull a mark far out, and the centre too.", "Densities of states are of both spins, and are converged to about 5%, except beside narrow peaks and in dips. Those at the Fermi level are averaged over about 0.1 eV, so beside a steep edge they take in its tail.", "The rest of the states lies in shells that aren't named, such as most elements' outer s, or in no orbital, as between the atoms. Most metals' empty p shells aren't projected on, so their neighbours' counts and shares take in part of that weight.", "The d shell of Yb is wide enough to take in part of the neighbours' states, so its weight in the filled states and at the Fermi level can be too high.", "These states are calculated without spin–orbit coupling, which would split Yb 4f.", "The remaining notes are on the crystal's structure and ground state.", "r²SCAN binds trivalent Yb too weakly, by about 0.6 eV for each Yb atom beyond its usual error, and divalent YbCl₂ by 0.4, in our tests against measurement. It also puts Yb's filled 4f levels too high, which narrows the gap of a compound of divalent Yb or closes it.", "r²SCAN can give a metal moments that are too large, or that the real one lacks, and can choose the wrong order."], "caution": "The crystal's structure or ground state is in some doubt; see the notes after the results.", "structure": {"cell": {"a": 3.558, "b": 11.627, "c": 3.663}, "sites": [["Yb", "1a", 0, 0, 0], ["Yb", "1d", 0.5, 0.5, 0.2116], ["Yb", "2g", 0, 0.2967, 0.7091], ["Ni", "2h", 0.5, 0.1142, 0.5158], ["C", "1b", 0, 0.5, 0.7165], ["C", "2h", 0.5, 0.1653, 1.0156], ["C", "2h", 0.5, 0.2639, 0.216]], "relaxed_in": "r²SCAN", "starting_structure": "a calculated one from the Materials Project"}, "values": {"filled_shells": {"Yb 5d": {"electrons_per_atom": 1.9, "centre_eV": -3.56, "lower_mark_eV": null, "upper_mark_eV": -0.6}, "Yb 4f": {"electrons_per_atom": 13.4, "centre_eV": -1.06, "lower_mark_eV": -1.7, "upper_mark_eV": -0.5}, "Ni 3d": {"electrons_per_atom": 8.7, "centre_eV": -2.07, "lower_mark_eV": -4.0, "upper_mark_eV": -1.0}, "C 2p": {"electrons_per_atom": 3.2, "centre_eV": -4.08, "lower_mark_eV": -8.8, "upper_mark_eV": -0.8}}, "states_at_the_fermi_level_per_eV_per_atom": 1.57, "mean_states_per_eV_per_atom_in_ranges_from_the_fermi_level": {"−1.5 to 0 eV": 3.48, "−0.3 to 0 eV": 0.8, "0 to 0.3 eV": 0.8, "0 to 1.5 eV": 0.39}, "shares_at_the_fermi_level_percent": {"Yb 4f": 85, "C 2p": 6, "Yb 5d": 5, "Ni 3d": 3, "the rest": 1}, "states_at_the_fermi_level_per_eV_per_atom_of_its_element": {"Yb 5d": 0.22, "Yb 4f": 3.66, "Ni 3d": 0.26, "C 2p": 0.2}}, "ground_state": {"method": "r²SCAN", "program": "our DFT code", "energy_above_hull_meV_per_atom": 51, "magnetic_order": "antiferromagnetic"}, "notes_on_the_results": {"notes": ["Part of Yb 5d lies far down, among the s bands, which pull its lower mark down to −10.5 eV, so that isn't given as a value.", "Within 1.5 eV of the Fermi level the density of states, per eV and atom and averaged over about 0.1 eV, is highest (7.61) at −1.15 eV. It stays above half of that from −1.38 to −0.93 eV. Within 1.5 eV of the Fermi level it is lowest (0.20) at +0.75 eV.", "The remaining notes are on the crystal's structure and ground state.", "A further run with spin–orbit coupling ended with markedly other moments than the ground state's, which may or may not be the coupling's doing."]}, "run_times": {"this_property": ["Our DFT code, r²SCAN single point with density of states (22 atoms, 150 k-points, 1,080-point k-mesh for the density of states, spin-polarised): 35 min on 16 vCPUs (AMD EPYC)."]}}